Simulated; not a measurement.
{"title": "HF breaking the Si–N back bond (to *NH) of (*N)₂(*NH)SiF, on amorphous Si₃N₄ with 4.3 NH₂ and 4.3 NH per nm², at site 2", "sort": "cleavage of a back bond", "process": "chemical etching, by neutral molecules or atoms in a vacuum, with no ions, light or solvent", "equation": "(*N)₂(*NH)SiF + HF(g) → (*N)₂SiF₂ + *NH₂", "notation": "A star marks an atom that is bound to the rest of the solid, a dot a dangling bond, and (g) one molecule or atom in the gas.", "surface": "amorphous Si₃N₄ with 4.3 NH₂ and 4.3 NH per nm². On the reacting Si atom, F took the place of NH₂. The values are those of this slab's site 2 alone, and a glass's other sites can differ widely, even with the same formula.", "molecules": ["HF, hydrogen fluoride"], "series": [{"series": "A molecule breaks one of a surface atom's bonds (the proton's relay: none; the surface: amorphous Si₃N₄ with 4.3 NH₂ and 4.3 NH per nm²; the site: 2; the bond: to *NH (a back bond); the atom's end groups: F; the atom's bonds to the solid: 3)", "what_changes": "the etchant", "here": "HF"}, {"series": "A molecule breaks one of a surface atom's bonds (the etchant: HF; the surface: amorphous Si₃N₄ with 4.3 NH₂ and 4.3 NH per nm²; the site: 2; the bond: to *NH (a back bond); the atom's end groups: F; the atom's bonds to the solid: 3)", "what_changes": "the proton's relay", "here": "none"}, {"series": "A molecule breaks one of a surface atom's bonds (the etchant: HF; the proton's relay: none; the surface: amorphous Si₃N₄ with 4.3 NH₂ and 4.3 NH per nm²; the site: 2; the atom's end groups: F; the atom's bonds to the solid: 3; the kind of bond: one to the solid)", "what_changes": "the bond", "here": "to *NH (a back bond)"}, {"series": "A molecule breaks one of a surface atom's bonds (the etchant: HF; the proton's relay: none; the surface: amorphous Si₃N₄ with 4.3 NH₂ and 4.3 NH per nm²; the site: 2; the bond: to *NH (a back bond); the atom's bonds to the solid: 3)", "what_changes": "the atom's end groups", "here": "F"}, {"series": "A molecule breaks one of a surface atom's bonds (the etchant: HF; the proton's relay: none; the atom's end groups: F; the atom's bonds to the solid: 3; the kind of bond: one to the solid)", "what_changes": "the surface and its site, and where an atom has unlike bonds the one that breaks", "here": "amorphous Si₃N₄ with 4.3 NH₂ and 4.3 NH per nm²; site 2; (*N)₂(*NH)SiF; bond to *NH (a back bond)"}, {"series": "A molecule breaks one of a surface atom's bonds (the etchant: HF; the proton's relay: none; the surface: amorphous Si₃N₄ with 4.3 NH₂ and 4.3 NH per nm²; the site: 2; the atom's end groups at first: F; the kind of bond: one to the solid; the earlier steps' gas: HF)", "what_changes": "the number of earlier steps on that atom, and where an atom has unlike bonds the one that breaks", "here": "0, (*N)₂(*NH)SiF, bond to *NH (a back bond)"}], "method": {"slab": "The slab was cut from a glass that learned NEP potentials quenched from the melt, and that r²SCAN+rVV10 relaxed to zero stress. Its lower part is held, and the cut bonds there are capped with H. The learned PET-MAD-S 1.6 annealed both the glass and the slab's top, and r²SCAN+rVV10 then chose among several forms. For this record DFT relaxed all but the 39 held atoms of the slab's 103 (Si₃₁N₄₅H₂₆F), in a periodic cell of 10.73 by 10.87 Å at 87° (1.16 nm²) that is 22.5 Å high. The cell's sides and the held atoms' places were set beforehand, with our DFT code, another plane-wave PAW code.", "dft": "Plane-wave PAW DFT in VASP 6.6.1, with a cutoff of 500 eV, the Γ point alone, Gaussian smearing of 0.01 eV and a dipole correction. Each gas is one molecule in a box, at the same cutoff. The PAW datasets are VASP's F_GW_new, H_GW, N_GW_new and Si, whose projectors are applied in real space on slabs. Structures were converged on r²SCAN+rVV10's own forces, to 0.03 eV/Å unless a doubt says otherwise, by our optimiser, in which a learned potential only chooses the next point. Each energy is then a single point from a fresh start, with its total moment held at a whole number. Where a closed shell on a slab had orbitals that polarise easily, or a narrow gap, a start with opposed moments was tried too, and a triplet if that won, if the gap was narrow or, in r²SCAN+rVV10, if one atom had filled and empty levels close together. A molecule with a small gap was tried at other total moments. Other methods began from r²SCAN+rVV10's moments, and on a slab kept an open shell's total. The lowest state is given, and that search can miss a lower one. The values in HSE06-D3(BJ), rev-vdW-DF2 and RPBE are such single points on r²SCAN+rVV10's structures, and not those methods' own minima or saddles. RPBE has no dispersion term, so can put a state that dispersion binds, as it does a large adsorbed molecule, far too high. Short launches in RPBE start each run, seed its spins, and print the charges of r²SCAN+rVV10's orbitals, which they then hold still. Their energies and forces, of which VASP can warn, aren't used. HSE06's exact exchange is on VASP's coarser grid (PRECFOCK = Fast), which by an estimate puts about 1% of such cases off by 0.02 to 0.05 eV, or over 10% of a small value.", "search": "Paths were searched with the potential PET-MAD (PET-MAD-S 1.6, learned from r²SCAN without spin), with D3(BJ) added. From 1 choice of reacting atoms it relaxed 176 poses with the bonds half made, tried to climb from 10 of them to saddles, and drove the bonds from 42 other starts, and found 2 paths, repeats included. 2 of the lowest paths were then tried in DFT. The record gives one that runs downhill from the gas if there is one, and otherwise the lowest, preferring those without side reactions. Each saddle has a negative curvature in DFT, and was followed down on both sides. A lower path, or another reaction altogether, may exist. Any barrier between the gas and the path's start wasn't searched for in DFT. Beside those counts, a second search from 23 new starts, with another learned potential, offered DFT no further path. The lowest product was also sought by a second search, from new starts. Adsorbed forms were then sought again, by 113 relaxations on PET-MAD, this time also keeping those in which a proton passes to a base. Some began on the nearby NH₂ groups, which was only tried for hydrogen halides. DFT relaxed 2 of the new forms, which gave the adsorbed complex.", "zero_point_terms": "They are harmonic, from the vibrations of 9 atoms at and around the reacting bonds, with all the others held. DFT's are from central differences of 0.03 Å, which soften the turning of an X–H, so that a free H₂'s or HF's reads up to about 200i cm⁻¹. "}, "known_errors": ["Where 17 saddles from the same search were set against experiments, mostly for small molecules on silicon and metals, r²SCAN+rVV10's energy from the gas was off by 0.38 eV on average (70% of their mean size), and too low in 16. Against seven measured activation energies of eliminations from silanes, halodisilanes and germanes in the gas, r²SCAN+rVV10 with zero-point terms was off by 0.18 eV on average (8%), and missed our mark on the changes between like reactions (0.28 eV off, or about 100% of their mean size). On those molecules ωB97M-V (7%) and CCSD(T) (5%) met our marks. The highest step of one atom's removal didn't predict the measured activation energies of eight whole etches of Si and SiO₂, and missed our mark. Three of those, all by halogens or their atoms, had a stage for which no path to a stable product was found, and the other five were off by 0.8 eV on average (about 80%). These checks, and any counts of repeated searches, are from calculations in our DFT code, another code. The quickest 26 of 28 steps that were searched afresh in both codes had the same sort of outcome, though in one a search found only a part of the path. Their r²SCAN+rVV10 barriers and other energies differed by a mean 0.018 eV (under 2%), and by at most 0.05 eV but for two reaction energies (0.13 and 0.28 eV), whose searches probably found different products. The other 2 weren't compared.", "In a random 44 steps with a whole barrier, a harder search from another seed moved that by a mean 0.04 eV (3%), and lowered no highest saddle by over 0.05 eV, but in two it found only a barrier 0.3 or 0.5 eV (5 or 48%) higher. Of eight with a partial or stray path, it lowered one by 1.05 eV (75% of those barriers' mean). Of 11 with no barrier, it gave a saddle in one. ", "Energies are electronic ones, extrapolated to no smearing, with no zero-point, thermal or entropy terms and no spin–orbit coupling. They hold for this slab and coverage, and the slab's size wasn't varied for this case.", "A lower adsorbed form may still lie nearby. "], "doubts": ["This is one patch of 1.2 nm² of one glass, whose sites differ from each other and from other patches'. Its top has tetrahedra that share an edge, which may be unusually reactive.", "Some of these results are doubtful; see the notes after them."], "reacting_bonds": {"mechanism_searched": "The reacting Si atom gains F, and the N atom from which it parts gains H.", "site_and_mechanism": "directly", "bonds_to_form": ["Si62–F104", "N68–H105"], "bonds_to_break": ["F104–H105", "Si62–N68"]}, "outcome": "The path reached no stable product. The atoms had to be dragged into the product's bonding, and fell out of it when they were let go. Any saddle among the states only leads to an intermediate on the way. But a separate search did find a product that holds, to which no path is given. ", "values": [{"quantity": "barrier", "definition": "The path reached no stable product, so the barrier is unknown.", "eV": null}, {"quantity": "adsorption energy", "definition": "The energy of the adsorbed complex less that of the reactants apart. It's negative where the gas binds, and includes a proton's move to a base. Only places near the reacting sites were searched.", "eV": {"r²SCAN+rVV10": -0.78, "HSE06-D3(BJ)": -0.71, "rev-vdW-DF2": -0.78, "RPBE": -0.4}, "agreement": "The slab's 3 methods with dispersion agree on the sign, and span 0.07 eV, or 9% of r²SCAN+rVV10's value. RPBE, without dispersion, has the same sign as r²SCAN+rVV10.", "zero_point_term_to_add_eV": {"r²SCAN+rVV10": 0.06}}, {"quantity": "reaction energy to the lowest product found", "definition": "The same equation's energy, to the lowest product of a separate search over sites and conformers, which a learned potential proposed and DFT relaxed. No path to that product was calculated. Its route or site: directly. In it Si62 is bonded to F104, F103, N48, N56 and N54; N68 is bonded to H105, H87 and Si46; F104 is bonded to Si62; H105 is bonded to N68. The lowest product also has N54–Si62 formed, which its energy includes.", "eV": {"r²SCAN+rVV10": 1.04, "HSE06-D3(BJ)": 1.23, "rev-vdW-DF2": 1.09, "RPBE": 1.63}, "agreement": "The slab's 3 methods with dispersion agree on the sign, and span 0.19 eV, or 18% of r²SCAN+rVV10's value. RPBE, without dispersion, has the same sign as r²SCAN+rVV10."}], "notes": ["In the adsorbed complex a proton is already shared or has passed to a base, and no other bond has changed. That is the lowest state found before the highest saddle.", "No rate is given, since the barrier or the vibrations that were calculated don't support one."], "states": {"about": "All of these are r²SCAN+rVV10's, unless a key names another method. An atom's number is its place in the cell, and a bonded neighbour is any atom within about 1.3 times the sum of the covalent radii, which at a saddle can be a mere contact. Energies count from the surface before the step, with any arriving gas far away. An imaginary wavenumber is from DFT's curvature along a direction that the optimiser's model gave, so its size is roughly a lower limit. Stiff vibrations are the harmonic ones above 1300 cm⁻¹, of the atoms around the reacting bonds alone. A slab's gap and edges are those of the whole thin slab at its k-points, surface states and underside included, so they aren't the material's own. Where a molecule has no bound empty level, its LUMO is a state of its box. The dipole is the whole cell's, and is positive where its positive end is on top. Bader's charges are from VASP's smooth valence density, in basins that critic2 found, and in tests lay up to 0.23 e from those of our DFT code (about 6% of Si's, and 10% of H's). ", "in_order": [{"state": "the surface before the step", "is": "a minimum", "lengths_Å": {"Si62–N68": 1.7}, "stiff_vibrations_per_cm": [3567], "bonded_neighbours_Å": {"Si62": "F103 1.61, N68 1.70, N56 1.78, N48 1.82", "N68": "H87 1.01, Si62 1.70, Si46 1.72"}, "bader_charges_e": {"Si62": 3.11, "N68": -1.98}, "gap_eV": {"r²SCAN+rVV10": 3.86, "HSE06-D3(BJ)": 4.58}, "band_edges_from_the_vacuum_eV": {"r²SCAN+rVV10": {"highest_filled": -4.75, "lowest_empty": -0.89}, "HSE06-D3(BJ)": {"highest_filled": -5.38, "lowest_empty": -0.8}}, "dipole_e_Å": 0.33, "angles_deg": {"Si62–N68–Si46": 111}}, {"state": "the arriving gas", "is": "a molecule of HF", "lengths_Å": {"F104–H105": 0.92}, "stiff_vibrations_per_cm": [4055], "bonded_neighbours_Å": {"F104": "H105 0.92", "H105": "F104 0.92"}, "bader_charges_e": {"F104": -0.77, "H105": 0.77}, "homo_lumo_gap_eV": {"r²SCAN+rVV10": 9.72, "HSE06-D3(BJ)": 10.73}}, {"state": "the adsorbed complex", "is": "a minimum off the path, the lowest that was found before the step's heavy atoms react, which may lie at another site", "energy_eV": -0.78, "lengths_Å": {"F104–H105": 1.3, "H105–N91": 1.15, "F104–H89": 1.63}, "stiff_vibrations_per_cm": [1409, 1570, 3551], "bonded_neighbours_Å": {"H89": "N65 1.04", "N91": "H92 1.02, H93 1.05, H105 1.15, Si61 1.80", "F104": "none", "H105": "N91 1.15"}, "bader_charges_e": {"H89": 0.55, "N91": -1.64, "F104": -0.8, "H105": 0.6, "sum over the atoms from the gas": -0.2}, "gap_eV": {"r²SCAN+rVV10": 3.83, "HSE06-D3(BJ)": 4.71}, "dipole_e_Å": -0.03, "other_bonds_since_the_reactants": "N91–H105 formed"}, {"state": "the path's start", "is": "a minimum", "energy_eV": -0.62, "lengths_Å": {"Si62–F104": 3.79, "N68–H105": 1.69, "F104–H105": 0.97, "Si62–N68": 1.72}, "stiff_vibrations_per_cm": [3093, 3441], "bonded_neighbours_Å": {"Si62": "F103 1.61, N68 1.72, N56 1.77, N48 1.81", "N68": "H87 1.02, Si62 1.72, Si46 1.76", "F104": "H105 0.97", "H105": "F104 0.97"}, "bader_charges_e": {"Si62": 3.11, "N68": -1.93, "F104": -0.83, "H105": 0.75, "sum over the atoms from the gas": -0.07}, "gap_eV": {"r²SCAN+rVV10": 3.94, "HSE06-D3(BJ)": 4.78}, "dipole_e_Å": 0.01}, {"state": "the saddle", "is": "a saddle", "energy_eV": 0.81, "lengths_Å": {"Si62–F104": 2.33, "N68–H105": 1.06, "F104–H105": 1.54, "Si62–N68": 1.79}, "angles_deg": {"H105–F104–Si62": 67, "N68–Si62–F104": 66, "F104–H105–N68": 123, "Si62–N68–H105": 100}, "imaginary_wavenumber_per_cm": 292, "stiff_vibrations_per_cm": [1545, 2891, 3190], "bonded_neighbours_Å": {"Si62": "F103 1.60, N68 1.79, N56 1.81, N48 1.85", "N68": "H87 1.04, H105 1.06, Si46 1.77, Si62 1.79", "F104": "none", "H105": "N68 1.06"}, "bader_charges_e": {"Si62": 3.11, "N68": -1.87, "F104": -0.82, "H105": 0.59, "sum over the atoms from the gas": -0.23}, "gap_eV": {"r²SCAN+rVV10": 4.14, "HSE06-D3(BJ)": 4.97}, "dipole_e_Å": -0.11}, {"state": "intermediate 1", "is": "a minimum", "energy_eV": -2.93, "lengths_Å": {"Si62–F104": 1.59, "N68–H105": 1.02, "F104–H105": 2.97, "Si62–N68": 1.71}, "stiff_vibrations_per_cm": [3276, 3413], "bonded_neighbours_Å": {"Si62": "F104 1.59, F103 1.61, N56 1.68, N68 1.71", "N68": "H105 1.02, Si62 1.71, Si46 1.75", "F104": "Si62 1.59", "H105": "N68 1.02"}, "bader_charges_e": {"Si62": 3.2, "N68": -1.97, "F104": -0.85, "H105": 0.45, "sum over the atoms from the gas": -0.41}, "gap_eV": {"r²SCAN+rVV10": 4.18, "HSE06-D3(BJ)": 4.86}, "dipole_e_Å": 0.22, "other_bonds_since_the_reactants": "Si46–N48 and N55–H87 formed, and Si46–N55, N48–Si62 and N68–H87 parted"}, {"state": "the path's end", "is": "no minimum, but the point to which the atoms were dragged", "energy_eV": -0.82, "lengths_Å": {"Si62–F104": 1.58, "N68–H105": 1.02, "F104–H105": 3.35, "Si62–N68": 2.4}, "other_bonds_since_the_reactants": "Si46–N48 and N55–H87 formed, and Si46–N55, N48–Si62 and N68–H87 parted"}]}, "structures": {"about": "Positions in Å of the reacting groups and the atoms that hold them, with the vacuum along +z. The minima and saddles are r²SCAN+rVV10's. The slab is periodic in its plane, so two bonded atoms may be printed a cell apart.", "the path's start": "Si46 7.83 -0.52 11.50; N48 7.76 2.43 11.44; N56 4.73 1.26 12.20; Si62 6.42 1.75 12.43; N68 7.32 0.37 12.92; H87 6.83 -0.31 13.50; F103 6.25 2.74 13.69; F104 8.78 0.47 15.10; H105 8.40 0.49 14.22", "the saddle": "Si46 7.83 -0.56 11.42; N48 7.78 2.42 11.50; N56 4.73 1.30 12.28; Si62 6.41 1.86 12.62; N68 7.13 0.23 12.85; H87 6.37 -0.44 13.07; F103 6.15 3.17 13.49; F104 7.27 1.49 14.76; H105 7.65 0.38 13.75"}, "notes_on_the_results": {"doubts": ["By intermediate 1, Si46–N55, N48–Si62 and N68–H87 parted too. The equation doesn't show that, and the energies include it."]}, "run_times": ["r²SCAN+rVV10 relaxation in VASP, with the learned potential PET-MAD choosing the steps (103 atoms): 428 s on 16 vCPUs (AMD EPYC).", "r²SCAN+rVV10 single point in VASP, after a rough start in RPBE, 16 runs (103 to 105 atoms): 136 to 247 s each on 32 vCPUs (AMD EPYC, Intel Xeon).", "search for the lowest product with the learned potential PET-MAD and D3(BJ) (105 atoms): 783 s on 16 vCPUs (AMD EPYC).", "search for the step's paths with the learned potential PET-MAD and D3(BJ) (105 atoms): 4,293 s on 16 vCPUs (Intel Xeon).", "starts for a second search with the learned potential PET-MAD and D3(BJ) (105 atoms): 479 s on 8 vCPUs (AMD EPYC).", "searches for saddles and their ends with a learned potential, and not DFT (105 atoms): 31 s on one shared H100.", "r²SCAN+rVV10 relaxation in VASP, with the learned potential PET-MAD choosing the steps, 13 runs (103 to 105 atoms): 160 to 497 s each on 32 vCPUs (AMD EPYC, Intel Xeon).", "r²SCAN+rVV10 relaxation of a molecule in VASP, with the learned potential PET-MAD choosing the steps (2 atoms): 112 s on 8 vCPUs (AMD EPYC).", "r²SCAN+rVV10 single point of a molecule in VASP, after a rough start in RPBE (2 atoms): 94 s on 8 vCPUs (AMD EPYC).", "r²SCAN+rVV10 search for saddles and their ends in VASP, with the learned potential PET-MAD choosing the steps (105 atoms): 5,618 s on 32 vCPUs (Intel Xeon).", "first guesses at the step's saddles with the learned potential PET-MAD and D3(BJ) (105 atoms): 419 s on 16 vCPUs (AMD EPYC).", "relaxations with a learned potential, and not DFT (105 atoms): 40 s on one shared H100.", "checks of the proposed structures with the learned potential PET-MAD and D3(BJ) (105 atoms): 41 s on 8 vCPUs (AMD EPYC).", "rev-vdW-DF2 single point in VASP, after a rough start in RPBE, 6 runs (103 to 105 atoms): 94 to 142 s each on 16 vCPUs (AMD EPYC, Intel Xeon).", "RPBE single point in VASP, after a rough start in RPBE, 6 runs (103 to 105 atoms): 80 to 148 s each on 16 vCPUs (AMD EPYC, Intel Xeon).", "HSE06-D3(BJ) single point in VASP, after a rough start in RPBE, 6 runs (103 to 105 atoms): 128 to 268 s each on 32 vCPUs (AMD EPYC, Intel Xeon).", "rev-vdW-DF2 single point of a molecule in VASP, after a rough start in RPBE (2 atoms): 34 s on 8 vCPUs (AMD EPYC).", "RPBE single point of a molecule in VASP, after a rough start in RPBE (2 atoms): 20 s on 8 vCPUs (AMD EPYC).", "HSE06-D3(BJ) single point of a molecule in VASP, after a rough start in RPBE (2 atoms): 30 s on 8 vCPUs (AMD EPYC).", "r²SCAN+rVV10 force constants by finite differences in VASP (2 atoms): 263 s on 8 vCPUs (AMD EPYC).", "r²SCAN+rVV10 force constants by finite differences in VASP, 5 runs (103 to 105 atoms): 1,873 to 2,790 s each on 32 vCPUs (AMD EPYC, Intel Xeon).", "search for adsorbed complexes with the learned potential PET-MAD and D3(BJ) (105 atoms): 804 s on 16 vCPUs (AMD EPYC)."]}